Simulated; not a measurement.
{"formula": "Ta3NbRu2", "space_group": "Cmmm", "property": "Bader charges", "method": {"name": "r²SCAN, with Bader's analysis of the density", "program": "our DFT code", "known_error": "In our tests on over 100 crystals, our DFT code's and VASP's mean charges of an element differed by 0.01 e in the median, and by about 0.3 e at most, in perchlorates, where our DFT code's match a calculation with all the electrons."}, "notes": ["Sites are numbered by element in the order of the structure's list, and are given only where an element's atoms differ by 0.05 e or more.", "A Bader charge is not an oxidation state: in a salt it's usually smaller, and in an alloy it also counts how the atoms share the space.", "Our own script averages the atoms' charges, and gives any maximum of the density on a bond between two like atoms of a non-metal or metalloid to those atoms.", "Electrons between the atoms, as in an electride, count as an atom's unless the density has a maximum there.", "The values leave out spin–orbit coupling."], "values": {"mean_charges_e": {"Ta": 0.83, "Nb": 0.14, "Ru": -1.32}, "charges_of_unlike_sites_e": {"Ta1": 0.65, "Ta2": 0.92}, "mean_basin_volumes_Å3": {"Ta": 14.8, "Nb": 15.5, "Ru": 19.0}}, "structure": {"cell": {"a": 4.514, "b": 13.656, "c": 3.176}, "sites": [["Ta", "2a", 0, 0, 0], ["Ta", "4i", 0, 0.3325, 0], ["Nb", "2c", 0.5, 0, 0.5], ["Ru", "4j", 0, 0.17, 0.5]], "relaxed_in": "r²SCAN", "starting_structure": "a calculated one from the Alexandria database"}, "ground_state": {"method": "r²SCAN", "program": "our DFT code", "energy_above_hull_meV_per_atom": 0, "magnetic_order": "none"}, "run_times": {"this_property": ["Our DFT code, r²SCAN single point with Bader charges (6 atoms, 936 k-points): 41 s on 4 vCPUs (AMD EPYC)."]}}